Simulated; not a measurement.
{"formula": "MgZnSi2As4", "space_group": "I-4", "property": "lattice thermal conductivity", "of": {"temperature_K": 300}, "method": {"name": "the phonons' Boltzmann equation with three-phonon, four-phonon and isotope scattering, and wave-like tunnelling between branches, on forces from r²SCAN", "program": "The DFT code, phono3py 4.13 and FourPhonon 1.3, with our own scripts for the force constants", "known_error": "In our test of r²SCAN near 300 K on 44 crystals that are bonded in three dimensions, it lay typically 13% above single crystals' measured values and 50% above polycrystals', and one in ten was off by a factor of 2."}, "notes": ["Mg and Zn are ordered here on sites with like surroundings, over which a real sample may mix them at random. The conductivity is the ordered model's. Scattering by disorder is left out, so the disordered alloy's may be several times lower, above all where it mixes unlike masses.", "The conductivity is a mean over directions, for the perfect lattice as it is at 0 K, whether or not that survives to this temperature.", "The force constants were fitted to the forces in 178 randomly displaced supercells, with Born charges found by perturbation theory with r²SCAN.", "The strongest bonds set the cubic forces' share, which says little of a loosely held atom.", "The carriers' medians are weighted by the heat that each mode carries, and that of the free path needn't be the product of the other two. These medians follow whichever modes still carry the heat, so more scattering can raise them.", "Branches are counted from the lowest at each wavevector.", "The phonons' mesh has 1,210 wavevectors, and a listed mode's share of the heat is that of all its equivalent wavevectors together. The modes nearest Γ also stand for the longer waves that the mesh misses, so their shares, and those of the lowest frequencies, depend on the mesh.", "The grains' walls are taken to scatter every phonon. The values by axis within one grain have the bulk crystal's tunnelling.", "Wavevectors q are in the reciprocal axes of the conventional cell.", "The remaining notes are on the crystal's structure and ground state.", "The gap in r²SCAN is typically 20 to 30% too narrow, by our tests."], "values": {"conductivity_W_per_m_K": 16, "conductivity_by_axis_W_per_m_K": {"a": 16, "b": 16, "c": 16}, "isotopically_pure_conductivity_W_per_m_K": 17, "conductivity_in_100_nm_grains_W_per_m_K": 6.2, "conductivity_by_axis_within_one_100_nm_grain_W_per_m_K": {"a": 6.5, "b": 6.5, "c": 5.5}, "frequency_below_which_heat_is_carried_in_100_nm_grains_cm-1": {"50%": 66, "90%": 153}, "percent_of_heat_by_the_lowest_three_branches_in_100_nm_grains": 61, "lattice_thermal_diffusivity_mm2_per_s": 9.9, "isochoric_heat_capacity_MJ_per_m3_K": 1.65, "heat_carriers": {"median_free_path_nm": 220, "median_speed_km_per_s": 2.8, "median_lifetime_ps": 73, "percent_of_heat_capacity_that_carries_half_the_heat": 0.78}, "frequency_below_which_heat_is_carried_cm-1": {"50%": 47, "90%": 113}, "percent_of_heat_by_frequency_cm-1": {"0 to 20": 10, "20 to 40": 28, "40 to 60": 32, "60 to 80": 14, "80 to 100": 4, "100 to 120": 4, "120 to 140": 3, "140 to 160": 2, "over 160": 3}, "percent_of_heat_by_branch": {"1": 31, "2": 31, "3": 21, "4": 1, "5": 3, "6": 2, "7 to 24": 11}, "modes_that_carry_the_most_heat": [{"branch": 3, "at": "q = (1/11, 0, 1/5)", "equivalent_wavevectors": 8, "frequency_cm-1": 44, "speed_km_per_s": 5.2, "lifetime_ps": 100, "percent_of_heat": 4.3}, {"branch": 3, "at": "q = (1/11, 0, 0)", "equivalent_wavevectors": 4, "frequency_cm-1": 27, "speed_km_per_s": 5.1, "lifetime_ps": 190, "percent_of_heat": 4.0}, {"branch": 2, "at": "q = (1/11, 0, 0)", "equivalent_wavevectors": 4, "frequency_cm-1": 19, "speed_km_per_s": 3.4, "lifetime_ps": 370, "percent_of_heat": 3.5}, {"branch": 1, "at": "q = (1/11, 0, 1/5)", "equivalent_wavevectors": 8, "frequency_cm-1": 19, "speed_km_per_s": 2.4, "lifetime_ps": 310, "percent_of_heat": 2.7}, {"branch": 3, "at": "q = (1/11, 1/11, 1/5)", "equivalent_wavevectors": 8, "frequency_cm-1": 55, "speed_km_per_s": 5.2, "lifetime_ps": 66, "percent_of_heat": 2.4}, {"branch": 2, "at": "q = (1/11, 1/11, 1/5)", "equivalent_wavevectors": 8, "frequency_cm-1": 28, "speed_km_per_s": 2.8, "lifetime_ps": 210, "percent_of_heat": 2.2}, {"branch": 3, "at": "q = (0, 0, 1/5)", "equivalent_wavevectors": 2, "frequency_cm-1": 30, "speed_km_per_s": 4.8, "lifetime_ps": 190, "percent_of_heat": 2.1}, {"branch": 2, "at": "q = (1/11, 0, 1/5)", "equivalent_wavevectors": 8, "frequency_cm-1": 28, "speed_km_per_s": 3.4, "lifetime_ps": 110, "percent_of_heat": 1.9}], "heat_capacity_weighted_anharmonic_linewidth_percent_of_frequency": 0.62, "cubic_forces_at_classical_thermal_displacements_percent_of_harmonic": 17, "four_phonon_percent_of_heat_carrying_phonons_scattering": 10, "tunnelling_percent_of_conductivity": 0}, "structure": {"cell": {"a": 5.742, "c": 10.893}, "sites": [["Mg", "2a", 0, 0, 0], ["Zn", "2c", 0, 0.5, 0.25], ["Si", "2b", 0, 0, 0.5], ["Si", "2d", 0, 0.5, 0.75], ["As", "8g", 0.2253, 0.2425, 0.6282]], "relaxed_in": "r²SCAN", "starting_structure": "a calculated one from the Open Quantum Materials Database"}, "ground_state": {"method": "r²SCAN", "program": "dft", "energy_above_hull_meV_per_atom": 14, "magnetic_order": "none"}, "notes_on_the_results": {"notes": ["The conductivity would be 11% higher without four-phonon scattering, and 1% lower in the relaxation-time approximation.", "Our own correction for the longest sound waves, which phono3py's mesh samples poorly, gives 13% of the conductivity.", "By the fitted force constants, the lowest optical mode at Γ is 80 cm⁻¹, moving the atoms mostly perpendicular to c, with 60% of its kinetic energy on As, 26% on Zn and 10% on Mg; and the lowest mode of the waves that double the cell, at q = (1/2, 1/2, 0), is 64 cm⁻¹, moving the atoms mostly perpendicular to c, with 54% of its kinetic energy on As and 39% on Zn.", "A separate calculation of its harmonic spectrum, by frozen waves, found no imaginary mode at its own wavevectors."]}, "run_times": {"this_property": ["Drawing of randomly displaced supercells: 2 s on 4 vCPUs (AMD EPYC).", "r²SCAN single point, 64 runs: from 10 s to 38 s (both of those: 40 atoms, 9 k-points) on 16 vCPUs (AMD EPYC), summing to 16 min.", "r²SCAN single point, 118 runs: from 14 s (24 atoms, 9 k-points) to 53 s (32 atoms, 12 k-points) on 4 vCPUs (AMD EPYC), summing to 55 min.", "r²SCAN DFPT permittivity and Born charges with their ground state (8 atoms, 128 k-points, further k-points of its own for the field's response): 47 s on 16 vCPUs (AMD EPYC).", "phono3py and FourPhonon, phonon Boltzmann transport with three-phonon scattering and randomly sampled four-phonon processes, after a fit of force constants to given forces (8 atoms, 1,210 three-phonon q-points): 2.8 min on 16 vCPUs (AMD EPYC).", "Together these used 8.8 vCPU-hours."]}}